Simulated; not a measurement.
{"formula": "MoFeNi", "space_group": "C2/m", "property": "magnetic moments under pressure", "method": {"name": "r²SCAN, from cells of slightly less and more volume with the shape and atoms relaxed, at 0 K", "program": "dft", "known_error": "In our tests of r²SCAN on three strongly magnetic metals, the net moment's fall with pressure was within 12% of the measured one in two of them, but three times too small in YFe₂, and in 29 crystals whose d ln m/d ln V was 1 or more, another meta-GGA found no magnetic order in half, and typically differed by a factor of two in the rest."}, "notes": ["The remaining notes are on the crystal's structure and ground state.", "r²SCAN puts the magnetic metals Cr, Fe and Co too low in energy beside many of their compounds, so one that has been made can seem unstable, most of all where that element is among its competing phases.", "r²SCAN can give a metal moments that are too large, or that the real one lacks, and can choose the wrong order."], "structure": {"cell": {"a": 4.502, "b": 7.755, "c": 4.538, "beta": 108.82}, "sites": [["Mo", "2a", 0, 0, 0], ["Mo", "2d", 0, 0.5, 0.5], ["Fe", "4g", 0, 0.327, 0], ["Ni", "4h", 0, 0.1693, 0.5]], "relaxed_in": "r²SCAN", "starting_structure": "a calculated one from the Alexandria database"}, "values": {"log_moment_slope_with_log_volume": 1.38, "hydrostatic_bulk_modulus_GPa": 216}, "ground_state": {"method": "r²SCAN", "program": "dft", "energy_above_hull_meV_per_atom": 188, "magnetic_order": "ferromagnetic"}, "notes_on_the_results": {"notes": ["With 2% less and more volume (steps of 0.02 in ln V), and the shape and atoms relaxed, in the same magnetic order, the pressure changes by +4.52 and −4.11 GPa, which is a bulk modulus of 216 GPa. Each 1% of volume changes a by 0.40%, b by 0.27% and c by 0.38%, and the angles too.", "The integral of the spin density's size, which is 1.06 μB per atom, changes by −2.76% when squeezed and by +2.76% when stretched, so d ln m/d ln V is 1.38. The net moment changes by −0.034 and +0.033 μB per formula unit."]}, "run_times": {"this_property": ["r²SCAN relaxation in a fixed cell, 9 runs (6 atoms, 11×11×11 k-mesh, spin-polarised): from 12 s to 57 s (both of those: 2 steps) on 16 vCPUs, summing to 5.0 min."]}}